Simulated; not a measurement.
{"formula": "CoAs3", "space_group": "Im-3", "property": "point defect", "of": {"defect": "interstitial H"}, "method": {"name": "HSE06 supercell at one k-point, with the atoms held where r²SCAN left them after a search in PBEsol, and corrected for its size", "program": "VASP 6.6.1, with our DFT code for the band gap and the permittivities, our DFT code for the step to the valence-band top, and pydefect 0.10.1 for the correction", "known_error": "Hydrogen's levels were 0.09 eV from measured ones on average in eight semiconductors. Any check of this hybrid's levels against measurement, here or in the notes, used r²SCAN's step from the supercell's highest filled level to the valence-band top. None was repeated with the hybrid's own step, which is used here. That step is calculated in our DFT code, and is taken to be the same in VASP."}, "notes": ["Only the nearest neighbours are listed, so longer bonds may be left out."], "caution": "Some of these results are doubtful; see the notes after them.", "structure": {"cell": {"a": 8.2}, "sites": [["Co", "8c", 0.25, 0.25, 0.25], ["As", "24g", 0, 0.1507, 0.3417]], "relaxed_in": "r²SCAN", "starting_structure": "a measured one from the Crystallography Open Database"}, "values": {"host_band_gap_eV": 0.61, "stable_charges": [0, -1], "transition_levels": [{"charges": "0/-1", "above_valence_band_eV": 0.56, "below_conduction_band_eV": 0.05}]}, "ground_state": {"method": "r²SCAN", "program": "our DFT code", "energy_above_hull_meV_per_atom": 0, "magnetic_order": "none"}, "notes_on_the_results": {"notes": ["Charges from +1 to −1 were calculated, in a supercell of 64 atoms whose images lie 11.6 Å apart. There, at one mean-value k-point, away from Γ, VASP relaxed ten defect structures with PBEsol, and then, with r²SCAN, the best at each charge that the defect held. A relaxation stops, often at its first step in the second functional, once it is predicted to gain under 4 meV more in the first or 8 meV in the second, and that gain is counted. One that runs out of steps may have up to 50 meV left. The size correction (after Kumagai and Oba) uses a static permittivity of 24, from our DFT code's perturbation theory with r²SCAN. That functional gives this crystal a direct gap of only 0.18 eV, so the permittivity is a rough one, from a coarse k-mesh that avoids the points of high symmetry.", "VASP then ran HSE06 on three of the defect's structures and on the perfect cell, with the atoms held. Those are the states that were stable in r²SCAN or might become so, and the hybrid hasn't tested any other charge. The valence-band top is the perfect cell's highest level, moved by HSE06's own step from its k-point to the true top, and the gap of 0.6 eV is HSE06's by our DFT code. The step from the perfect cell's highest filled level to the valence-band top is 1.09 eV, by two HSE06 runs in our DFT code on r²SCAN's structures: the perfect supercell at its one k-point, and the crystal's own cell on a k-mesh. Having only one k-point shifts that level, usually downwards through the exact exchange, and counting the step from it cancels that error.", "As the Fermi level rises through the gap, the defect's charge goes from 0 to −1. (0/−1) lies 0.56 eV above the valence-band top and 0.05 eV below the conduction-band bottom. No positive state was found to be stable in the gap (though the crossing (+1/0) lies only 0.09 eV inside the valence band).", "Counting from the valence-band top, the study from r²SCAN's energies, in the same gap, has (0/−1) at 0.60 eV.", "At a charge of 0, with one unpaired electron and 65% of the atoms' spin on one As and two Co, it has 1 As at 1.56 Å, and one As atom has moved 0.8 Å towards it. At a charge of −1, it has 12 As at 2.88 to 3.16 Å and 3 Co at 3.44 to 3.50 Å.", "The level (0/−1) lies so near the conduction-band bottom that the charge −1 may not be stable. HSE06 may make the gap of a non-magnetic compound of Co far too wide, as it does pyrite's by over 1 eV, so levels may lie nearer one edge or both than is given.", "The remaining notes are on the crystal's structure and ground state.", "In r²SCAN, a gap as narrow as this crystal's is often half the real one, or less."]}, "run_times": {"this_property": ["Our DFT code, r²SCAN single point (16 atoms, 32 k-points): 14 s on 4 vCPUs (Intel Xeon Platinum 8175M).", "Our DFT code, HSE06 single point with band energies, 2 runs (16 atoms, 4×4×4 k-mesh): 55 s (bands at 2 k-points) and 2.3 min (bands at 1 k-point) on 16 vCPUs.", "Our DFT code, r²SCAN single point with band energies (16 atoms, 4×4×4 k-mesh, bands at 4 k-points): 8 s on 4 vCPUs (Intel Xeon 6975P-C).", "Our DFT code, r²SCAN DFPT permittivity and Born charges with their ground state (16 atoms, 3×3×3 k-mesh): 26 min on 4 vCPUs (Intel Xeon 6975P-C).", "Our DFT code, r²SCAN DFPT Γ-point phonons with their ground state (16 atoms, 3×3×3 k-mesh): 93 min on 4 vCPUs (Intel Xeon Platinum 8124M).", "pydefect, finite-size charge corrections, 12 runs: 2 to 3 s each on 4 vCPUs, summing to 25 s.", "Our DFT code, HSE06 single point of the perfect supercell for the step to the valence-band top (64 atoms, 1 k-point): 50 s on 16 vCPUs (Intel Xeon).", "Our DFT code, HSE06 single point with band edges for the step to the valence-band top (16 atoms, 125 k-points): 1.9 min on 16 vCPUs (Intel Xeon).", "Its runs, timed or not, include those on the perfect crystal, and the semilocal search for the defect's structures."]}}